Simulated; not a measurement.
{"material": "amorphous Er₁O₀.₉₁N₀.₃₉ on monolayer MoSe₂", "family": "amorphous insulators on monolayer channels", "design": {"channel": "MoSe2", "host": "Er", "guest": null, "share": 0.3, "nitrogen": 0.3}, "what": "one periodic stack of amorphous Er₁O₀.₉₁N₀.₃₉ and monolayer MoSe₂, with two interfaces", "formula": "Er51Mo12H8N21O49Se24", "method": "A stack is periodic, with one perfect trigonal prismatic sheet of 12 formula units between the two faces of a film of the insulator. The film was melted and quenched alone by the learned potential PET-MAD, with every mass set to 25 u, and four hydrogens on each face, which extra anions balance (two H₂O in an oxide). Restraints kept it within 21 Å, the anions apart, and each hydrogen on an anion near its face. That potential, with D3's dispersion, laid the sheet on the film and set the stack's height. Then r²SCAN+rVV10 relaxed its atoms for up to about eight steps at Γ, and r²SCAN at one other k-point lined up the sheet and the film's middle by the potentials at their atoms. The insulator's edges are medians over 6 cells of the glass alone, which PET-MAD quenched and r²SCAN relaxed. They are from PBE0 with 1/ε∞ of exact exchange, in one snapshot of PET-MAD's zero-point and 300 K vibrations. The sheet is cut from the 2H crystal, as r²SCAN+rVV10 relaxes that. Its edges are the free sheet's in HSE06, each moved as spin–orbit coupling moves r²SCAN's. The code is our DFT code, but for the crystal, the spin–orbit shifts and the glass's ε∞, which are VASP's.", "check_against_measurements": {"summary": "This method failed its check, against 20 barriers for holes by photoemission on MoS₂ and WS₂ of one or more layers. A change of insulator was 1.31 eV off (root mean square), where 0.5 was allowed and predicting no change gives 1.28. The values were 1.0 eV off, and the worst, one each of TiO₂ and ZnO, 2.5 eV. Three changes of channel on silica were 0.95 eV off, against 0.57. Six conduction edges by internal photoemission were from 0.4 eV too low to 1.4 eV too high. These figures are from before hydrogen was tethered to the anions in the melt. The channel's gap, which the barrier for electrons subtracts, is unchecked, as are the density, the permittivity and the bonds.", "properties": {}}, "known_limit": "Where our DFT code holds a lanthanide's 4f shell in the core, it uses pslibrary's PAW files with an added f projector. That projector was set by agreement with VASP, so a repeat in VASP isn't wholly independent.", "caveats": ["The barriers rest on the dipoles of the film's faces, which the potential and the assumed amount of hydrogen set, and the standard errors leave that out. The potential feels no long-range field, and nothing keeps a film unpolarised. So a stack's barriers are for the film's middle, between faces whose own can differ by 2 eV. An insulator that is grown on a sheet may meet it quite differently, and its screening of the sheet's gap isn't included.", "A stack has a gap if r²SCAN gives it over 0.3 eV at its one k-point. The others are averaged in, and the mean is unsound if they are the majority.", "The learned potential treated Er as Y. DFT has Er with its 4f shell in the core, so the edges leave out any 4f levels.", "By our own rule, a cell is partly crystallised if its cations' strongest Bragg peak is over half a perfect crystal's. Glassy ones have 0.15 to 0.4 of it, and some lie between.", "The hybrid's gaps of these glasses can miss those of real films by about 2 eV either way. Silica's is 9.9 eV against a measured 8.9 (Afanas'ev and Stesmans, 2000).", "The quick quench leaves defects in some films, such as molecules of water, or silicon with under four anions."], "this_stack": {"electron_barrier_ev": null, "hole_barrier_ev": null, "r2scan_gap_at_one_k_point_ev": 0.107}, "mean_of_all_stacks": {"electron_barrier_ev": null, "hole_barrier_ev": null, "percent_with_a_gap": 25.0}, "partly_crystallised": false, "strongest_bragg_peak_of_the_cations": 0.259, "closest_pair_across_without_hydrogen": {"atoms": "Se–Er", "angstrom": 3.04}, "hydrogens_on_no_anion": 0, "oxygens_with_two_or_more_hydrogens": 0, "quench_ps": 14.7, "structure_from_learned_potential": {"lattice_angstrom": [[11.46, 0.0, 0.0], [-5.73, 9.924, 0.0], [0.0, 0.0, 25.205]], "sites_fractional": [["Mo", 0.1999, 0.698, 0.0708], ["Se", 0.867, 0.364, 0.0067], ["Se", 0.8662, 0.365, 0.1381], ["Mo", 0.3676, 0.0321, 0.0694], ["Se", 0.0326, 0.6961, 0.0046], ["Se", 0.0342, 0.7, 0.1357], ["Mo", 0.2025, 0.201, 0.0713], ["Se", 0.8634, 0.864, 0.0066], ["Se", 0.8694, 0.8654, 0.1377], ["Mo", 0.3667, 0.5298, 0.0728], ["Se", 0.0322, 0.198, 0.009], ["Se", 0.0347, 0.1986, 0.1381], ["Mo", 0.5323, 0.8642, 0.0729], ["Se", 0.2011, 0.5301, 0.007], ["Se", 0.1999, 0.5326, 0.1377], ["Mo", 0.5328, 0.3659, 0.0714], ["Se", 0.1995, 0.0326, 0.004], ["Se", 0.2003, 0.0317, 0.1333], ["Mo", 0.7008, 0.6977, 0.0728], ["Se", 0.3672, 0.3663, 0.0054], ["Se", 0.3663, 0.3633, 0.1384], ["Mo", 0.8654, 0.0305, 0.0732], ["Se", 0.5333, 0.6974, 0.0071], ["Se", 0.534, 0.6972, 0.1382], ["Mo", 0.7007, 0.1984, 0.0721], ["Se", 0.3679, 0.8634, 0.0051], ["Se", 0.3642, 0.8672, 0.1356], ["Mo", 0.8668, 0.5313, 0.0716], ["Se", 0.5359, 0.1999, 0.0048], ["Se", 0.5332, 0.199, 0.1354], ["Mo", 0.032, 0.8636, 0.0698], ["Se", 0.7007, 0.5326, 0.0062], ["Se", 0.7004, 0.5305, 0.138], ["Mo", 0.0334, 0.3659, 0.0729], ["Se", 0.6986, 0.0291, 0.0078], ["Se", 0.6993, 0.0321, 0.1388], ["Er", 0.7207, 0.0424, 0.8074], ["Er", 0.7267, 0.7002, 0.3951], ["O", 0.864, 0.7118, 0.8123], ["N", 0.2112, 0.2167, 0.5048], ["Er", 0.3825, 0.1103, 0.3313], ["O", 0.6222, 0.5153, 0.7491], ["Er", 0.3121, 0.2269, 0.716], ["N", 0.7829, 0.7553, 0.6657], ["N", 0.761, 0.4056, 0.6672], ["N", 0.5423, 0.3186, 0.4339], ["O", 0.5457, 0.6411, 0.3456], ["O", 0.816, 0.1228, 0.3999], ["O", 0.3742, 0.2991, 0.3317], ["O", 0.4886, 0.2467, 0.5604], ["O", 0.086, 0.4037, 0.7101], ["Er", 0.3297, 0.5382, 0.6965], ["O", 0.0279, 0.4908, 0.6067], ["Er", 0.9854, 0.2043, 0.8922], ["N", 0.8939, 0.9048, 0.3806], ["Er", 0.4343, 0.1207, 0.4769], ["O", 0.1918, 0.2531, 0.8776], ["N", 0.8206, 0.3858, 0.2901], ["Er", 0.0835, 0.7462, 0.7899], ["Er", 0.0861, 0.8928, 0.3767], ["O", 0.0161, 0.848, 0.582], ["N", 0.6801, 0.8628, 0.5654], ["O", 0.2359, 0.1259, 0.6299], ["Er", 0.0296, 0.5563, 0.69], ["Er", 0.9751, 0.1821, 0.7161], ["O", 0.9311, 0.9575, 0.5032], ["Er", 0.6426, 0.5156, 0.6606], ["O", 0.2893, 0.4055, 0.7644], ["O", 0.959, 0.2325, 0.4944], ["O", 0.8485, 0.3723, 0.4063], ["O", 0.094, 0.0764, 0.7349], ["N", 0.2619, 0.0593, 0.4174], ["O", 0.4073, 0.406, 0.662], ["N", 0.1444, 0.3037, 0.3876], ["Er", 0.8853, 0.9682, 0.2985], ["O", 0.9532, 0.9907, 0.8818], ["Er", 0.8032, 0.7611, 0.5595], ["O", 0.0611, 0.7023, 0.2608], ["O", 0.1371, 0.581, 0.4936], ["Er", 0.3275, 0.2857, 0.4217], ["O", 0.3176, 0.9546, 0.5393], ["Er", 0.3885, 0.0697, 0.6166], ["O", 0.0803, 0.7789, 0.7057], ["O", 0.3217, 0.5521, 0.8556], ["Er", 0.8565, 0.5936, 0.2776], ["Er", 0.2186, 0.7006, 0.3107], ["O", 0.7447, 0.1559, 0.5597], ["O", 0.2422, 0.8944, 0.3218], ["N", 0.5584, 0.0299, 0.4614], ["N", 0.8141, 0.4409, 0.5101], ["O", 0.3779, 0.0704, 0.2418], ["N", 0.6723, 0.8249, 0.8271], ["Er", 0.1245, 0.0765, 0.8245], ["Er", 0.9826, 0.3604, 0.3497], ["Er", 0.4266, 0.0858, 0.8021], ["Er", 0.602, 0.9805, 0.3774], ["N", 0.4179, 0.0937, 0.7101], ["Er", 0.9674, 0.5672, 0.446], ["N", 0.3896, 0.7436, 0.2474], ["Er", 0.1606, 0.9185, 0.2425], ["O", 0.5095, 0.9634, 0.6338], ["Er", 0.3359, 0.5559, 0.3751], ["Er", 0.745, 0.4649, 0.7981], ["Er", 0.6298, 0.4417, 0.5055], ["N", 0.5159, 0.7394, 0.7195], ["Er", 0.8898, 0.0787, 0.5596], ["O", 0.7633, 0.1414, 0.8883], ["Er", 0.6821, 0.3562, 0.3635], ["Er", 0.5839, 0.7313, 0.2696], ["Er", 0.1768, 0.2525, 0.3026], ["O", 0.9622, 0.1953, 0.8057], ["N", 0.5891, 0.1392, 0.3331], ["O", 0.2606, 0.6763, 0.6574], ["Er", 0.1278, 0.9685, 0.5131], ["O", 0.6157, 0.4869, 0.8687], ["Er", 0.7694, 0.2225, 0.4695], ["Er", 0.4423, 0.7342, 0.8125], ["O", 0.0856, 0.7914, 0.4537], ["Er", 0.8255, 0.3657, 0.5886], ["O", 0.83, 0.5984, 0.3662], ["Er", 0.653, 0.1974, 0.7066], ["O", 0.2098, 0.9438, 0.826], ["O", 0.9508, 0.5184, 0.7781], ["N", 0.2398, 0.6783, 0.7699], ["O", 0.2966, 0.4923, 0.5632], ["O", 0.6497, 0.243, 0.7904], ["N", 0.1319, 0.576, 0.3827], ["Er", 0.6821, 0.8975, 0.6586], ["Er", 0.9761, 0.0973, 0.4304], ["Er", 0.5019, 0.6427, 0.5227], ["N", 0.1057, 0.0325, 0.2929], ["O", 0.4959, 0.9423, 0.7959], ["Er", 0.0175, 0.9124, 0.6641], ["Er", 0.7988, 0.7883, 0.8781], ["Er", 0.1274, 0.4629, 0.8013], ["O", 0.9278, 0.0538, 0.6407], ["O", 0.5929, 0.5465, 0.5752], ["Er", 0.7089, 0.7299, 0.7533], ["O", 0.6733, 0.9381, 0.2924], ["Er", 0.3815, 0.8484, 0.71], ["Er", 0.1662, 0.3964, 0.4881], ["Er", 0.3327, 0.3126, 0.5798], ["Er", 0.5521, 0.9543, 0.5469], ["N", 0.7515, 0.0733, 0.7186], ["O", 0.3969, 0.7552, 0.518], ["O", 0.2203, 0.479, 0.2902], ["N", 0.0351, 0.4298, 0.8886], ["O", 0.3471, 0.2197, 0.8019], ["Er", 0.3783, 0.4033, 0.8428], ["O", 0.6896, 0.6566, 0.48], ["Er", 0.2854, 0.7782, 0.4504], ["Er", 0.7356, 0.1739, 0.2675], ["O", 0.9412, 0.1911, 0.2883], ["O", 0.4017, 0.7777, 0.3801], ["Er", 0.218, 0.6366, 0.5746], ["O", 0.7819, 0.7473, 0.2677], ["O", 0.3817, 0.5101, 0.4527], ["H", 0.3405, 0.6985, 0.2131], ["H", 0.4326, 0.8442, 0.2394], ["H", 0.4137, 0.1394, 0.215], ["H", 0.2374, 0.502, 0.2531], ["H", 0.1164, 0.5011, 0.9087], ["H", 0.6214, 0.4564, 0.9037], ["H", 0.9546, 0.4393, 0.8989], ["H", 0.7029, 0.1171, 0.9179]]}, "structure_after_r2scan": {"lattice_angstrom": [[11.46, 0.0, 0.0], [-5.73, 9.924, 0.0], [0.0, 0.0, 25.205]], "sites_fractional": [["Mo", 0.2047, 0.6925, 0.0673], ["Se", 0.8714, 0.3572, 0.0013], ["Se", 0.8719, 0.3589, 0.1348], ["Mo", 0.372, 0.0252, 0.0665], ["Se", 0.0375, 0.6902, 0.0007], ["Se", 0.0378, 0.6914, 0.1328], ["Mo", 0.2051, 0.1929, 0.0672], ["Se", 0.8683, 0.8566, 0.0021], ["Se", 0.873, 0.8578, 0.1344], ["Mo", 0.3721, 0.5246, 0.0686], ["Se", 0.0364, 0.1914, 0.003], ["Se", 0.039, 0.1924, 0.1341], ["Mo", 0.5378, 0.8579, 0.0693], ["Se", 0.2058, 0.5247, 0.0025], ["Se", 0.204, 0.5257, 0.1337], ["Mo", 0.5378, 0.3589, 0.0675], ["Se", 0.2045, 0.0256, 0.0007], ["Se", 0.2042, 0.0246, 0.1314], ["Mo", 0.7049, 0.6911, 0.0688], ["Se", 0.3716, 0.3596, 0.0013], ["Se", 0.3711, 0.3572, 0.134], ["Mo", 0.8709, 0.0241, 0.069], ["Se", 0.5382, 0.6919, 0.0029], ["Se", 0.5389, 0.6909, 0.135], ["Mo", 0.7068, 0.1929, 0.0683], ["Se", 0.3733, 0.8579, 0.0015], ["Se", 0.3692, 0.8604, 0.1332], ["Mo", 0.8714, 0.5236, 0.0676], ["Se", 0.5406, 0.1931, 0.0014], ["Se", 0.5387, 0.1921, 0.1326], ["Mo", 0.0367, 0.8568, 0.0665], ["Se", 0.7051, 0.5258, 0.0018], ["Se", 0.7051, 0.5236, 0.1341], ["Mo", 0.0369, 0.3589, 0.0681], ["Se", 0.7037, 0.023, 0.0037], ["Se", 0.7053, 0.0261, 0.1354], ["Er", 0.7154, 0.0531, 0.799], ["Er", 0.7324, 0.7119, 0.4009], ["O", 0.899, 0.7777, 0.8061], ["N", 0.212, 0.2165, 0.5061], ["Er", 0.3905, 0.1268, 0.3392], ["O", 0.6217, 0.5229, 0.747], ["Er", 0.3, 0.2172, 0.7106], ["N", 0.7831, 0.7548, 0.6648], ["N", 0.7249, 0.3824, 0.6746], ["N", 0.5383, 0.3262, 0.4367], ["O", 0.5372, 0.6657, 0.3636], ["O", 0.7898, 0.0891, 0.4168], ["O", 0.3609, 0.2996, 0.3379], ["O", 0.4854, 0.2473, 0.5615], ["O", 0.0839, 0.3981, 0.7074], ["Er", 0.326, 0.532, 0.6908], ["O", 0.0089, 0.4915, 0.6082], ["Er", 0.9874, 0.209, 0.8825], ["N", 0.9102, 0.9122, 0.3881], ["Er", 0.4339, 0.1339, 0.4813], ["O", 0.1923, 0.2608, 0.8637], ["N", 0.8172, 0.3908, 0.2978], ["Er", 0.0778, 0.7471, 0.7871], ["Er", 0.0967, 0.8959, 0.3837], ["O", 0.0128, 0.8489, 0.5835], ["N", 0.6731, 0.8644, 0.569], ["O", 0.2334, 0.1299, 0.6263], ["Er", 0.0431, 0.559, 0.691], ["Er", 0.9732, 0.1771, 0.7126], ["O", 0.9247, 0.9614, 0.5097], ["Er", 0.6282, 0.5157, 0.6606], ["O", 0.2849, 0.395, 0.757], ["O", 0.9539, 0.2313, 0.502], ["O", 0.8545, 0.3645, 0.4135], ["O", 0.0883, 0.0716, 0.733], ["N", 0.2657, 0.0647, 0.4209], ["O", 0.4035, 0.4017, 0.6605], ["N", 0.1399, 0.3209, 0.397], ["Er", 0.8846, 0.9694, 0.3089], ["O", 0.9668, 0.0085, 0.8826], ["Er", 0.8029, 0.7691, 0.5606], ["O", 0.0719, 0.7283, 0.2616], ["O", 0.151, 0.5836, 0.4839], ["Er", 0.3269, 0.2941, 0.4253], ["O", 0.3078, 0.957, 0.5383], ["Er", 0.3753, 0.0673, 0.6139], ["O", 0.106, 0.7888, 0.7034], ["O", 0.3399, 0.5528, 0.8435], ["Er", 0.8832, 0.6073, 0.2988], ["Er", 0.2296, 0.7264, 0.312], ["O", 0.7363, 0.1609, 0.5665], ["O", 0.2512, 0.9188, 0.3229], ["N", 0.5423, 0.0274, 0.4685], ["N", 0.808, 0.444, 0.5129], ["O", 0.3857, 0.1092, 0.2477], ["N", 0.6754, 0.8364, 0.8219], ["Er", 0.1248, 0.0686, 0.8197], ["Er", 0.9869, 0.3843, 0.3514], ["Er", 0.42, 0.0777, 0.794], ["Er", 0.5878, 0.9758, 0.3871], ["N", 0.3979, 0.0806, 0.7061], ["Er", 0.9678, 0.5739, 0.4478], ["N", 0.3993, 0.7395, 0.2486], ["Er", 0.1734, 0.9453, 0.248], ["O", 0.5034, 0.9687, 0.6367], ["Er", 0.326, 0.5736, 0.3891], ["Er", 0.7287, 0.4197, 0.7715], ["Er", 0.6295, 0.4522, 0.5059], ["N", 0.5111, 0.7211, 0.715], ["Er", 0.876, 0.0768, 0.5649], ["O", 0.7666, 0.1407, 0.8829], ["Er", 0.6889, 0.3581, 0.3742], ["Er", 0.5837, 0.7331, 0.2859], ["Er", 0.1681, 0.2612, 0.3132], ["O", 0.9521, 0.1949, 0.7997], ["N", 0.5916, 0.1438, 0.344], ["O", 0.2546, 0.6664, 0.6524], ["Er", 0.1219, 0.9755, 0.5169], ["O", 0.6073, 0.4296, 0.849], ["Er", 0.7659, 0.2183, 0.4766], ["Er", 0.4523, 0.7359, 0.8002], ["O", 0.0846, 0.7978, 0.461], ["Er", 0.8075, 0.3683, 0.5926], ["O", 0.8229, 0.5928, 0.383], ["Er", 0.627, 0.1545, 0.6938], ["O", 0.2129, 0.9394, 0.823], ["O", 0.9424, 0.5281, 0.7723], ["N", 0.2314, 0.6637, 0.7639], ["O", 0.2867, 0.4877, 0.5661], ["O", 0.6444, 0.2063, 0.7796], ["N", 0.0891, 0.601, 0.3695], ["Er", 0.6697, 0.8799, 0.6608], ["Er", 0.9679, 0.0951, 0.4379], ["Er", 0.4956, 0.6446, 0.5269], ["N", 0.0969, 0.0443, 0.2927], ["O", 0.4847, 0.9321, 0.7808], ["Er", 0.0132, 0.909, 0.664], ["Er", 0.8112, 0.8174, 0.8727], ["Er", 0.1446, 0.4566, 0.7967], ["O", 0.9407, 0.0545, 0.6393], ["O", 0.576, 0.5393, 0.5756], ["Er", 0.7218, 0.7324, 0.7526], ["O", 0.6706, 0.9388, 0.3015], ["Er", 0.3489, 0.8387, 0.7057], ["Er", 0.1599, 0.3835, 0.4913], ["Er", 0.3369, 0.3174, 0.5794], ["Er", 0.5469, 0.9548, 0.5525], ["N", 0.752, 0.0638, 0.7122], ["O", 0.3891, 0.7577, 0.5273], ["O", 0.2425, 0.4926, 0.3038], ["N", 0.0561, 0.4369, 0.8847], ["O", 0.3388, 0.2077, 0.7945], ["Er", 0.3883, 0.3977, 0.83], ["O", 0.6877, 0.6657, 0.4843], ["Er", 0.2908, 0.8112, 0.4643], ["Er", 0.733, 0.1731, 0.2814], ["O", 0.9319, 0.1918, 0.3021], ["O", 0.377, 0.7852, 0.3896], ["Er", 0.2001, 0.6168, 0.5723], ["O", 0.7722, 0.736, 0.2915], ["O", 0.3807, 0.5096, 0.4599], ["H", 0.3411, 0.6906, 0.2162], ["H", 0.4448, 0.8392, 0.2378], ["H", 0.4203, 0.1933, 0.2288], ["H", 0.2931, 0.5406, 0.2727], ["H", 0.1464, 0.5113, 0.8983], ["H", 0.6225, 0.3994, 0.8827], ["H", 0.9872, 0.4671, 0.8892], ["H", 0.6984, 0.1158, 0.9093]]}, "definitions": "The barrier for holes is the channel's valence edge less the insulator's, and that for electrons is the insulator's conduction edge less the channel's. By our own rule, the glass's valence edge passes over one filled level for every 20 anions, which in oxides usually puts it 0.2 to 0.7 eV under the highest, and with nitrogen can put it further. Its conduction edge passes over up to as many empty levels that are spread over fewer than ten atoms.", "notes_on_the_results": {"why_null": "Most of this design's stacks have no gap, so charge can cross their interfaces and pin the line-up. The mean barriers are left null, as are those of each stack with no gap."}, "run_times": ["r²SCAN and HSE06 on the channel in our DFT code, 2 runs (3 to 12 atoms): 10 to 58 s each on 16 vCPUs (AMD EPYC).", "melt, quench and vibrations of the glass with PET-MAD, 6 runs (99 atoms): 1,935 to 2,659 s each on 4 vCPUs (AMD EPYC).", "r²SCAN relaxation of the glass in our DFT code, 6 runs (99 atoms): 198 to 2,080 s each on 16 vCPUs (AMD EPYC, Intel Xeon).", "levels of the glass in our DFT code, once with HSE06 and twice with dielectric-dependent PBE0, 6 runs (99 atoms): 238 to 650 s each on 16 vCPUs (AMD EPYC, Intel Xeon).", "melt and quench of the film with PET-MAD, 16 runs (129 atoms): 1,368 to 2,570 s each on 4 vCPUs (AMD EPYC, Intel Xeon).", "relaxation of the sheet on the film with PET-MAD and D3, 16 runs (165 atoms): 214 to 756 s each on 4 vCPUs (AMD EPYC).", "r²SCAN+rVV10 relaxation of the stack in our DFT code, 16 runs (165 atoms): 118 to 369 s each on 16 vCPUs (AMD EPYC, Intel Xeon)."]}